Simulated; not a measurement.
{"formula": "Ba2Mg9Al3", "space_group": "C2/c", "property": "electric field gradients and quadrupole couplings", "method": {"name": "r²SCAN", "program": "dft", "known_error": "In our tests on 74 crystals, 83 quadrupole couplings of various elements lay typically 10% from the measured ones, and within 25% four times in five, though small ones can be far off."}, "notes": ["The gradients are for atoms at rest. Vzz is the tensor's principal value of largest size. A coupling is the size of eQVzz/h, for the isotope's tabulated quadrupole moment Q (Stone, IAEA, INDC(NDS)-0833, 2021). A site's number counts its element's sites in the structure's order."], "caution": "Some of these results are doubtful; see the notes after them.", "values": {"sites": {"Ba": {"Vzz_1e21_V_per_m2": 2.23, "asymmetry": 0.33, "isotope": "137Ba", "quadrupole_coupling_size_MHz": 12.7, "highest_NQR_line_MHz": 6.48}, "Mg1": {"Vzz_1e21_V_per_m2": 0.55, "asymmetry": 0.84, "isotope": "25Mg", "quadrupole_coupling_size_MHz": 2.65, "highest_NQR_line_MHz": 0.72}, "Mg2": {"Vzz_1e21_V_per_m2": -0.39, "asymmetry": 0.86, "isotope": "25Mg", "quadrupole_coupling_size_MHz": 1.89, "highest_NQR_line_MHz": 0.512}, "Mg3": {"Vzz_1e21_V_per_m2": 0.88, "asymmetry": 0.12, "isotope": "25Mg", "quadrupole_coupling_size_MHz": 4.25, "highest_NQR_line_MHz": 1.27}, "Mg4": {"Vzz_1e21_V_per_m2": -0.37, "asymmetry": 0.85, "isotope": "25Mg", "quadrupole_coupling_size_MHz": 1.79, "highest_NQR_line_MHz": 0.484}, "Mg5": {"Vzz_1e21_V_per_m2": 0.77, "asymmetry": 0.14, "isotope": "25Mg", "quadrupole_coupling_size_MHz": 3.73, "highest_NQR_line_MHz": 1.11}, "Al1": {"Vzz_1e21_V_per_m2": -0.23, "asymmetry": 0.73, "Vzz_axis": "at 61° to its shortest bond (to Mg)", "isotope": "27Al", "quadrupole_coupling_size_MHz": 0.832, "highest_NQR_line_MHz": 0.23}, "Al2": {"Vzz_1e21_V_per_m2": -0.58, "asymmetry": 0.36, "Vzz_axis": "at 24° to its shortest bond (to Mg)", "isotope": "27Al", "quadrupole_coupling_size_MHz": 2.05, "highest_NQR_line_MHz": 0.6}}}, "structure": {"cell": {"a": 15.304, "b": 8.751, "c": 11.674, "beta": 115.51}, "sites": [["Ba", "8f", 0.1686, 0.0854, 0.2456], ["Mg", "4e", 0, 0.377, 0.25], ["Mg", "8f", 0.0561, 0.0937, 0.9143], ["Mg", "8f", 0.0932, 0.4185, 0.0368], ["Mg", "8f", 0.0986, 0.326, 0.7424], ["Mg", "8f", 0.2193, 0.4205, 0.4257], ["Al", "4c", 0.25, 0.25, 0], ["Al", "8f", 0.0887, 0.2316, 0.4988]], "relaxed_in": "r²SCAN", "starting_structure": "a calculated one from the Alexandria database"}, "ground_state": {"method": "r²SCAN", "program": "dft", "energy_above_hull_meV_per_atom": 20, "magnetic_order": "none"}, "notes_on_the_results": {"notes": ["At Al1, a coarser mesh of k-points changes the gradient by 15%.", "By Löwdin's projections, Al1's p orbital along the axis of Vzz holds 1.13 electrons, and the two across it 1.18 each on average; Al2's p orbital along the axis of Vzz holds 1.17 electrons, and the two across it 1.16 each on average. These counts move charge from anions to cations, so they compare only between sites with like neighbours, and to about 0.03 electron. In our tests an imbalance of under 0.2 electron followed the gradient poorly.", "At Ba, Mg1, Mg2, Mg3, Mg4 and Mg5, a coarser mesh of k-points may change the gradient by up to a quarter, or by 0.04 × 10²¹ V/m² where it is small.", "Where the asymmetry is near 1, Vzz's sign and axis say little."]}, "run_times": {"this_property": ["r²SCAN single point with electric field gradients, 2 runs (28 atoms): 9 s (72 k-points) and 17 s (144 k-points) on 16 vCPUs (AMD EPYC).", "r²SCAN single point (28 atoms, 144 k-points): 38 s on 16 vCPUs (AMD EPYC).", "Together these used 17 vCPU-minutes."]}}